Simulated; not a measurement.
{"formula": "Zn2SnO4", "space_group": "P4_122", "property": "a dopant's or impurity's charge states, levels and formation energy", "of": {"defect": "interstitial P"}, "series": ["Guests between the atoms in Zn2SnO4 (P4_122)", "P between the atoms in different crystals"], "results": {"r²SCAN": {"method": {"name": "r²SCAN supercell at one k-point, searched from several starting structures in PBEsol, corrected for its size, and set against HSE06's band edges, with the energies of the states that are stable or nearly so from a larger supercell of 280 atoms", "program": "VASP 6.6.1 for the supercells and the alignment of the band edges, and our DFT code for the host's permittivities, gap in HSE06 and competing phases, with our own scripts for the search, the relaxations and the size correction", "known_error": "As it's run here, against 10 measured levels of interstitials (all in Si or Ge), this method was 0.08 eV off on average, or 7% of the gap (18% at worst), where guessing mid-gap is 27% off. Any that it didn't find in the gap (2) count as at its edge. That passed our mark. The tests of the method as it's run here weren't blind: the calculation, and our rules for which values count, were refined after results on those cases had been seen, though nothing was fitted to them. Formation energies were checked only for 8 interstitial 3d metals in Si, and were 0.43 eV (16%) from measured ones on average, and mostly too low.", "formation_energies": "They are VASP's, all lowered by 0.34 eV, which is our DFT code's difference from it on single points at a charge of +5, each with its own elements. That is because VASP's PAW files here are lighter. At a charge of +3 the shifted energy still lies about 0.13 eV below our DFT code's. The codes' difference can change with the guest's valence and bonds, so at another charge most of that shift may not apply."}, "values": {"host_band_gap_in_HSE06_eV": 3.27, "stable_charges": [5, 3, 1, 0], "further_charges_may_be_stable": true, "transition_levels": [{"charges": "+5/+3", "above_valence_band_eV": 1.94, "below_conduction_band_eV": 1.33}, {"charges": "+3/+1", "above_valence_band_eV": 3.01, "below_conduction_band_eV": 0.26}, {"charges": "+1/0", "rests_on": "a hydrogen-like model with r²SCAN's band mass", "above_valence_band_eV": 3.24, "below_conduction_band_eV": 0.03, "kind": "shallow donor"}], "formation_energy_with_fermi_level_at_valence_band_top_eV": {"+5": -7.13, "+3": -3.24, "+1": 2.78, "0": 6.02}, "formation_energy_with_fermi_level_in_mid_gap_eV": 1.05, "growth_for_these_energies": {"favours_the_defect": "most", "chemical_potentials_from_elements_at_0_K_eV": {"P": -1.92}, "in_equilibrium_with": ["the phases into which the crystal would decompose, in its place", "elemental Sn", "solid ZnO from the Materials Project", "solid SnO₂ from the Materials Project", "solid Zn₃(PO₄)₂ from the Materials Project"]}}, "bader_charges": {"method": "Bader's partition of r²SCAN's density in our DFT code, on VASP's structures and spins, in units of e. They are usually much smaller than formal charges.", "by_the_cell's_charge": {"+5": {"guest": 3.88, "nearest_neighbours": [{"element": "O", "count": 4, "mean_charge": -1.52, "in_the_perfect_crystal": -1.3}]}, "+3": {"guest": 2.45, "nearest_neighbours": [{"element": "O", "count": 3, "mean_charge": -1.49, "in_the_perfect_crystal": -1.3}]}, "+1": {"guest": 1.34, "nearest_neighbours": [{"element": "O", "count": 2, "mean_charge": -1.47, "in_the_perfect_crystal": -1.31}]}}}, "second_code": {"method": "Our DFT code repeated the stable states in r²SCAN as single points on VASP's structures and spins, with its own PAW files and its own energies of the elements. It then searched each for a lower electronic state, with the spin free and the atoms held. The structures, the band edges, any change in a larger supercell and any hydrogen-like estimate are taken from the first calculation, so those aren't checked.", "levels_above_valence_band": {"(+5/+3)": {"VASP_eV": 1.94, "dft_eV": 2.01, "difference_as_percent_of_the_gap": 2.0}}, "formation_energy_from_the_elements_in_mid_gap": {"dft_eV": -0.87, "difference_as_percent": -63.6}, "search_by_charge": {"+5": "It found no state more than 0.05 eV lower.", "+3": "It found no state more than 0.05 eV lower.", "+1": "It found no state more than 0.05 eV lower."}}}, "HSE06": {"method": {"name": "HSE06 supercell at one k-point, with the atoms relaxed from where r²SCAN left them after a search in PBEsol, and also from where the other hybrid did, and corrected for its size, with r²SCAN's changes of energy in a larger supercell of 280 atoms", "program": "Our DFT code, after the semilocal runs in VASP 6.6.1, with our own scripts for the search, the relaxations and the size correction", "known_error": "As it's run here, against 9 measured levels of interstitials (all in Si or Ge), this method was 0.13 eV off on average, or 12% of the gap (28% at worst), where guessing mid-gap is 26% off. Any that it didn't find in the gap (2) count as at its edge. That missed our pass mark, since it lacked over a fifth of the levels. It gave no value for 1 more. The tests of the method as it's run here weren't blind: the calculation, and our rules for which values count, were refined after results on those cases had been seen, though nothing was fitted to them."}, "values": {"host_band_gap_eV": 3.31, "stable_charges": null, "transition_levels": [{"charges": "+5/+3", "above_valence_band_eV": null, "below_conduction_band_eV": null}, {"charges": "+3/+2", "above_valence_band_eV": null, "below_conduction_band_eV": null}, {"charges": "+2/+1", "above_valence_band_eV": null, "below_conduction_band_eV": null}, {"charges": "+1/0", "above_valence_band_eV": null, "below_conduction_band_eV": null}]}}, "DD-RSH-CAM": {"method": {"name": "DD-RSH-CAM supercell at one k-point, with the atoms relaxed from where r²SCAN left them after a search in PBEsol, and corrected for its size, with r²SCAN's changes of energy in a larger supercell of 280 atoms", "program": "Our DFT code, after the semilocal runs in VASP 6.6.1, with our own scripts for the search, the relaxations and the size correction", "known_error": "As it's run here, against 9 measured levels of interstitials (all in Si or Ge), this method was 0.23 eV off on average, or 20% of the gap (54% at worst), and mostly too high, where guessing mid-gap is 26% off. Any that it didn't find in the gap (2) count as at its edge. That missed our pass mark, since it lacked over a fifth of the levels. It gave no value for 1 more. The tests of the method as it's run here weren't blind: the calculation, and our rules for which values count, were refined after results on those cases had been seen, though nothing was fitted to them."}, "values": {"host_band_gap_eV": 4.78, "stable_charges": null, "transition_levels": [{"charges": "+5/+3", "above_valence_band_eV": 3.21, "below_conduction_band_eV": 1.57}, {"charges": "+3/+1", "above_valence_band_eV": null, "below_conduction_band_eV": null}, {"charges": "+1/0", "above_valence_band_eV": null, "below_conduction_band_eV": null}]}}}, "formation_energy_from_the_elements_in_mid_gap": {"about": "The guest comes from its element at 0 K, and any atom that it replaces returns to its own, so no compound limits their chemical potentials. The Fermi level is in the middle of HSE06's gap, and each method has its own lowest charge there. The elements have r²SCAN's structures and magnetic orders in each method, but for weak moments and moves worth under 0.05 eV, and any change that r²SCAN found in a larger supercell is added in each. Unless it's noted otherwise, the r²SCAN and rev-vdW-DF2 values are VASP's, shifted by our DFT code's difference from it on single points in r²SCAN. The HSE06 value comes from the same code and supercells as its levels, with no dispersion forces. The rev-vdW-DF2 value comes from single points in VASP on r²SCAN's structures and spins, at each charge within 0.5 eV of the lowest in r²SCAN. HSE06's and rev-vdW-DF2's formation energies haven't been checked against measurements. The shift of VASP's values is 0.34 eV downwards.", "r²SCAN": {"program": "VASP, shifted towards our DFT code", "charge": 5, "energy_eV": -0.87}, "HSE06": {"no_value": "It isn't settled in this method."}, "rev-vdW-DF2": {"program": "VASP, shifted towards our DFT code", "charge": 5, "energy_eV": -0.47}, "agreement": {"on_the_sign": "they agree", "spread_eV": 0.4, "spread_as_percent_of_the_mean_size": 60}}, "explaining_quantities": {"about": "These are for the first supercell, and the charges that came out stable, except those whose energy is only an estimate. Each functional relaxes from the last one's structure, and stops once it's predicted to gain under 8 meV more (16 in r²SCAN, after its first step), so distances may be a few hundredths of an Å off its own minimum, or still the last one's. One k-point can split bonds that should be equal, by as much as 6% for a soft centre in a narrow gap, and so a splitting of that size doesn't show a real distortion. A guest's move off its site may be false too. Orbitals are Kohn–Sham ones at the supercell's one k-point, which misses the band edges, and count from that functional's own valence-band top with no correction for the cell's charge, so they aren't transition levels. The nearest atoms needn't all be bonded.", "host_band_edges_on_r²SCAN's_structure_with_the_mean_potentials_aligned": {"r²SCAN": {"valence_band_top_eV": 0.0, "conduction_band_bottom_eV": 2.01}, "HSE06": {"valence_band_top_eV": -0.96, "conduction_band_bottom_eV": 2.31}}, "host_static_permittivity_in_r²SCAN_principal_values": [10.9, 10.9, 10.9], "r²SCAN": {"moments_and_shares": "within VASP's atomic spheres", "by_charge": {"+5": {"nearest_atoms_Å": {"O": [1.53, 1.54, 1.56, 1.56]}, "largest_move_of_a_host_atom_Å": 1.02, "the_cell's_moment_μB": 0, "highest_filled_orbital": {"eV": -0.07, "percent_on_the_guest": 0}, "lowest_empty_orbital": {"eV": 2.42, "percent_on_the_guest": 1}}, "+3": {"nearest_atoms_Å": {"O": [1.57, 1.62, 1.63], "Zn": [2.36]}, "largest_move_of_a_host_atom_Å": 0.64, "the_cell's_moment_μB": 0, "highest_filled_orbital": {"eV": 0.53, "percent_on_the_guest": 18}, "lowest_empty_orbital": {"eV": 2.64, "percent_on_the_guest": 2}}, "+1": {"nearest_atoms_Å": {"O": [1.58, 1.66], "Zn": [2.26], "Sn": [2.42]}, "largest_move_of_a_host_atom_Å": 0.99, "the_cell's_moment_μB": 0, "highest_filled_orbital": {"eV": 1.36, "percent_on_the_guest": 20}, "lowest_empty_orbital": {"eV": 2.73, "percent_on_the_guest": 1}}}}, "HSE06": {"moments_and_shares": "Hirshfeld's and Voronoi's, in our DFT code", "by_charge": {"+5": {"is_settled": false, "nearest_atoms_Å": {"O": [1.54, 1.54, 1.56, 1.56]}, "largest_move_of_a_host_atom_Å": 0.99, "the_cell's_moment_μB": 0, "highest_filled_orbital": {"eV": -0.06, "percent_on_the_guest": 0}, "lowest_empty_orbital": {"eV": 3.75, "percent_on_the_guest": 1}}, "+3": {"is_settled": false, "nearest_atoms_Å": {"O": [1.58, 1.61, 1.62], "Zn": [2.34]}, "largest_move_of_a_host_atom_Å": 0.64, "the_cell's_moment_μB": 0, "highest_filled_orbital": {"eV": 0.83, "percent_on_the_guest": 26}, "lowest_empty_orbital": {"eV": 3.95, "percent_on_the_guest": 1}}, "+1": {"is_settled": false, "nearest_atoms_Å": {"O": [1.58, 1.65], "Zn": [2.27], "Sn": [2.43]}, "largest_move_of_a_host_atom_Å": 1.01, "the_cell's_moment_μB": 0, "highest_filled_orbital": {"eV": 1.85, "percent_on_the_guest": 30}, "lowest_empty_orbital": {"eV": 4.03, "percent_on_the_guest": 1}}}}, "DD-RSH-CAM": {"moments_and_shares": "Hirshfeld's and Voronoi's, in our DFT code", "by_charge": {"+5": {"is_settled": false, "nearest_atoms_Å": {"O": [1.52, 1.52, 1.54, 1.54]}, "largest_move_of_a_host_atom_Å": 1.0, "the_cell's_moment_μB": 0, "highest_filled_orbital": {"eV": -0.05, "percent_on_the_guest": 0}, "lowest_empty_orbital": {"eV": 5.24, "percent_on_the_guest": 1}}, "+3": {"is_settled": false, "nearest_atoms_Å": {"O": [1.56, 1.59, 1.6], "Zn": [2.35]}, "largest_move_of_a_host_atom_Å": 0.66, "the_cell's_moment_μB": 0, "highest_filled_orbital": {"eV": 1.23, "percent_on_the_guest": 31}, "lowest_empty_orbital": {"eV": 5.44, "percent_on_the_guest": 1}}, "+1": {"is_settled": false, "nearest_atoms_Å": {"O": [1.57, 1.63], "Zn": [2.29], "Sn": [2.43]}, "largest_move_of_a_host_atom_Å": 1.01, "the_cell's_moment_μB": 0, "highest_filled_orbital": {"eV": 2.4, "percent_on_the_guest": 32}, "lowest_empty_orbital": {"eV": 5.53, "percent_on_the_guest": 1}}}}}, "structure": {"host": {"relaxed_in": "r²SCAN", "relaxed_by": "our DFT code", "cell": {"a": 6.133, "c": 8.615}, "sites": [["Zn", "4a", 0, 0.225, 0], ["Zn", "4c", 0.2538, 0.2538, 0.375], ["Sn", "4b", 0.5, 0.2339, 0], ["O", "8d", 0.0103, 0.2554, 0.7561], ["O", "8d", 0.2574, 0.4776, 0.9901]], "starting_structure": "a calculated one from the Alexandria database"}, "defect_in_r²SCAN": {"supercell_vectors_Å": [[6.133, 6.133, -8.615], [6.133, -6.133, -8.615], [-6.133, 6.133, -8.615]], "the_16_nearest_atoms_from_the_guest_by_charge_Å": {"+5": [["O", 0.83, 1.29, 0.04], ["O", 0.82, -1.3, -0.05], ["O", -0.79, -0.01, 1.35], ["O", -0.79, 0.01, -1.35], ["Zn", 2.69, 0.01, 0.0], ["Zn", -1.68, -1.79, 1.52], ["Zn", -1.69, 1.79, -1.53], ["Zn", 0.95, -1.51, -2.33], ["Zn", 0.95, 1.5, 2.34], ["O", -2.61, -1.62, -0.11], ["O", -2.61, 1.63, 0.12], ["O", 2.37, -0.12, -2.06], ["O", 2.37, 0.11, 2.08], ["Sn", -2.35, -1.54, -2.13], ["Sn", -2.35, 1.54, 2.14], ["O", -0.72, 2.8, 2.21]], "+3": [["O", 1.14, 1.08, 0.1], ["O", 0.73, -1.44, -0.15], ["O", -0.54, -0.15, 1.53], ["Zn", -1.23, 1.2, -1.62], ["Zn", -1.01, -2.2, 0.89], ["Zn", 2.76, -0.26, -0.14], ["O", -0.77, -0.39, -2.65], ["Zn", 1.12, 1.19, 2.28], ["O", -2.49, 1.36, -0.11], ["O", -2.4, -1.85, -0.34], ["Zn", 0.88, -1.59, -2.49], ["Sn", -2.22, 1.23, 1.95], ["O", 2.54, -0.21, 1.96], ["O", 2.43, -0.33, -2.21], ["O", -0.65, 2.59, 2.05], ["Sn", 2.38, 2.85, -0.12]], "+1": [["O", 0.24, 0.81, -1.34], ["O", -0.9, 1.09, 0.88], ["Zn", 2.19, -0.16, 0.53], ["Sn", -1.56, -1.62, -0.9], ["O", -1.35, -1.95, 1.31], ["Zn", -1.77, 1.6, -1.35], ["O", 1.87, 1.63, 1.34], ["Zn", -1.29, -0.39, 2.5], ["O", 1.82, -1.92, 1.39], ["O", -2.92, -0.05, -1.1], ["Sn", 0.3, 2.92, 1.13], ["O", 0.05, -3.09, -0.83], ["Sn", 0.17, 0.11, -3.27], ["O", 0.11, 3.23, -0.87], ["O", 0.39, -0.17, 3.45], ["O", 3.37, -0.11, -0.98]]}}}, "notes": {"on all the methods": ["Charges from +5 to −3 were calculated, in a supercell of 112 atoms whose images lie 12.2 Å apart. There, at one mean-value k-point, away from Γ, VASP relaxed 137 defect structures with PBEsol, and then, with r²SCAN, the best at each charge that the defect held. A relaxation stops, often at its first step in the second functional, once it is predicted to gain under 4 meV more in the first or 8 meV in the second (16 after its first step), and that gain is counted. One that runs out of steps may have up to 50 meV left. The size correction (after Kumagai and Oba) uses a static permittivity of 10.9. Of the structures in PBEsol, 60 began from random places, at charges of +5, +3, +2, +1 and 0, and 14 of these came to no usable end. Where PBEsol left other forms near the best there, the lowest few were relaxed in r²SCAN too. Last, twelve in PBEsol began from the best structure of a nearby charge. That stage, with its finds carried to nearby charges, lowered the first supercell's own state by 0.19 eV at +1. Since the first supercell's size can decide between close structures, one more of them, at a charge of +5, was relaxed in r²SCAN in a larger one too. No clearly lower state came of that.", "Only its likeliest places and some random ones were calculated, so a lower one may have been missed.", "A guest that takes a host atom's site, and leaves that atom between the others, can count as this defect too, but the search often misses such forms. The values aren't compared with those of the two as separate defects, which may cost less.", "Only the nearest neighbours are listed, so longer bonds may be left out.", "Every value leaves out spin–orbit coupling, which in r²SCAN hardly changes the host's gap.", "The host was relaxed with its symmetry kept. On a coarser k-mesh that both codes took, VASP's gap with the supercell's PAW files differs from our DFT code's in HSE06 by −0.052 eV (−1.6%), and in DD-RSH-CAM by −0.070 eV (−1.5%). The conduction-band bottom is set by our DFT code's gap, so depths below it from VASP's cells would change by as much against VASP's own.", "DD-RSH-CAM's share of exact exchange comes from the electronic permittivity in r²SCAN, and wasn't made self-consistent. Fitted to the screening in the random-phase approximation on r²SCAN's bands, its inverse range is 1.46 Å⁻¹.", "The search can still miss a lower structure. In 91 settled defects of a random sample, twelve further random starting structures at each charge that they held lowered the least energy at some Fermi level by over 0.1 eV in 11, in r²SCAN's first supercell. The median of those falls was 0.4 eV (17% of the gap), and the largest 1.9 eV. Counting unstable charges too, 27 of 424 states fell by over 0.1 eV. This record's values include no such further random structures.", "At a charge of +1, the stage with random starts replaced the search's earlier state, for a gain of under 0.5 eV. That earlier state didn't go on to any larger supercell or hybrid, where it could be the lower. ", "To scale any error here, 0.1 eV is 3.1% of this crystal's gap in HSE06. The tests and other runs of ours that the methods' notes cite mostly used earlier builds of the programs."], "on r²SCAN": ["Aligned by the mean electrostatic potential, HSE06's valence-band top lies 0.96 eV below r²SCAN's, and its conduction-band bottom 0.30 eV above r²SCAN's, whose gap is 2.01 eV with the supercell's settings. Unless it is said below, a deep level stays put while those edges move, so its depth changes by that edge's shift.", "With r²SCAN, VASP also relaxed the states that are stable or nearly so in a larger supercell, of 280 atoms whose images lie 16.2 Å apart, and corrected them likewise. That changed their energies by +0.06 eV at +5, +0.03 eV at +4, +0.02 eV at +3, +0.09 eV at +2 and −0.12 eV at +1. The results include those changes, while the structures are the first cell's. Any other charge takes the change of the nearest one that was repeated. Counting from the valence-band top, the first cell alone gave (+5/+3) at 1.96 eV; (+3/+2) not settled; (+2/+1) not settled; (+1/0) shallow, about 0.028 eV from the conduction-band bottom by a hydrogen-like model.", "The level (+5/+3) takes more than one electron at once (negative U), and there the charge +4 lies 1.11 eV higher. The level (+3/+1) is where those two charges cross, but the charge +2 may be stable between them, since no state was found that holds its electron, but with a calculated band mass of 0.25 free-electron masses that would be bound too tightly for a hydrogen-like model. The charge of +1 may not be stable at all, since the state at a charge of +2 may lie lower. The level (+1/0) is shallow: no deeper state of its electron was found by a search that began in PBEsol, and a hydrogen-like model with a calculated band mass of 0.25 free-electron masses binds it by roughly 0.028 eV.", "At a charge of +1, it has 2 O at 1.58 to 1.66 Å, and one O atom has moved 1.0 Å off its site. At a charge of +3, it has 3 O at 1.57 to 1.63 Å. At a charge of +5, it has 4 O at 1.53 to 1.56 Å, and 2 Zn atoms have moved 1.0 Å away from it.", "These energies put the crystal 7 meV per atom above its competing phases of other formulas, which is within the functional's error, so it is taken as level with them, which narrows the chemical potentials' range or fixes them. From its element at 0 K, whatever else that would form, it costs 1.92 eV less.", "At a charge of +5 the correction for the cell's size is 4.2 eV. It takes the charge as a point, and hasn't been tested here at so high a charge, so what rests on that state is less sure than usual.", "These further numbers aren't settled. By r²SCAN's own states, at +5, +4, +3, +2, +1, 0, −1 and −3, (+3/+2) lies 0.25 eV inside the conduction band.", "With the Fermi level at the valence-band top, the formation energy is −4.07 eV at a charge of +4 and 10.43 eV at −1. By these runs those charges are never stable, and in a larger cell the defect may not keep −1.", "O₂ is taken as no richer than at 1000 K and 1 bar, and all else is at 0 K. With the Fermi level less than 1.43 eV above the valence-band top its energy is below zero, so it would form until it had pushed the Fermi level back.", "The size correction reaches 4.2 eV in the first supercell, so the energy at a charge of +5 and +3 is less sure. HSE06 often makes so wide a gap too narrow, by a few tenths of an eV or, in the widest, by over 2 eV, so levels may lie further from one edge or both than is given, and one just inside the true gap may be missed. The edges' error also passes into the formation energies of charged states, and of those with a shallow or localised carrier.", "The chemical potentials rest on energies at 0 K in r²SCAN, by our DFT code, of the elements, the host and any competing phases, each relaxed within its symmetry and searched for lower magnetic states in small cells. Those phases were picked from lists of known and predicted crystals by earlier calculations and learned potentials' estimates, so one may have been missed. Unmeasured cells that seem to be only the host with a little of the guest weren't counted."], "on HSE06": ["Our DFT code then relaxed the perfect cell and nine of the defect's structures in HSE06, on the same lattice. The perfect cell's atoms moved by up to 0.02 Å, which gained 0.13 eV, and the defect's structures were given the same moves beforehand. The valence-band top and the gap of 3.31 eV are HSE06's by our DFT code for the crystal's own cell, whose atoms were relaxed likewise, but on a k-mesh and with its symmetry kept. That widened the gap by 0.04 eV.", "At each structure's end our DFT code searched for a lower electronic state, with the net spin free. The atoms were held in that search, so it can miss a state that is lower only once they have moved. For the states that count it found none more than 0.03 eV lower.", "At a charge of −1 the defect was also relaxed from the structure and spin that it has in DD-RSH-CAM, which gave the state that counts, whose gain on relaxing is from there.", "With r²SCAN, VASP also relaxed the states that are stable or nearly so in a larger supercell, of 280 atoms whose images lie 16.2 Å apart, and corrected them likewise. That changed their energies by +0.06 eV at +5, +0.03 eV at +4, +0.02 eV at +3, +0.09 eV at +2 and −0.12 eV at +1. HSE06 wasn't run in that cell, and its energies at those charges are given the same changes. Any other charge takes the change of the nearest one that was repeated.", "As the Fermi level rises through the gap, the defect's charge seems to go from +5 to +3, then +2, then +1, then 0. (+5/+3) isn't settled: at a charge of +4, no state was found that holds its electron, but with a calculated band mass of 0.25 free-electron masses that would be bound too tightly for a hydrogen-like model. Whatever that state's energy, the charges +5 and +3 cross 2.06 eV above the valence-band top and 1.25 eV below the conduction-band bottom. The charge of +3 may not be stable at all, since the state at a charge of +4 may lie lower. (+3/+2) isn't settled: at a charge of +2, no state was found that holds its electron, but with a calculated band mass of 0.25 free-electron masses that would be bound too tightly for a hydrogen-like model. Whatever that state's energy, the charges +3 and +1 cross 3.13 eV above the valence-band top and 0.18 eV below the conduction-band bottom. (+2/+1) isn't settled: at a charge of +2, no state was found that holds its electron, but with a calculated band mass of 0.25 free-electron masses that would be bound too tightly for a hydrogen-like model. The charge of +1 may not be stable at all, since the state at a charge of +2 may lie lower. (+1/0) is shallow: no deeper state of its electron was found, and a hydrogen-like model with a calculated band mass of 0.25 free-electron masses binds it by roughly 0.028 eV. No negative state was found to be stable in the gap.", "Counting from the valence-band top, the study from r²SCAN's energies, in HSE06's gap of 3.27 eV on r²SCAN's structure, has (+5/+3) at 1.94 eV; (+3/+1) unsettled at 3.01 eV; (+1/0) shallow, about 0.028 eV from the conduction-band bottom by a hydrogen-like model.", "At a charge of +1, it has 2 O at 1.58 to 1.65 Å, and one O atom has moved 1.0 Å off its site. At a charge of +3, it has 3 O at 1.58 to 1.62 Å. At a charge of +5, it has 4 O at 1.55 Å, and 2 Zn atoms have moved 1.0 Å away from it.", "The defect's own relaxation in HSE06 gained 0.05 eV at +5, 0.04 eV at +4, 0.05 eV at +3, 0.03 eV at +2, 0.04 eV at +1, 0.02 eV at 0 and 0.02 eV at −1.", "At a charge of +5 the correction for the cell's size is 3.4 eV. It takes the charge as a point, and hasn't been tested here at so high a charge, so what rests on that state is less sure than usual.", "These further numbers aren't settled. By HSE06's own states, at +5, +4, +3, +2, +1, 0 and −1, (+5/+4) lies 0.07 eV inside the conduction band, and (+3/+2) lies 0.55 eV inside the conduction band.", "HSE06 often makes so wide a gap too narrow, by a few tenths of an eV or, in the widest, by over 2 eV, so levels may lie further from one edge or both than is given, and one just inside the true gap may be missed."], "on DD-RSH-CAM": ["Our DFT code then relaxed the perfect cell and eight of the defect's structures in DD-RSH-CAM, on the same lattice. The perfect cell's atoms moved by up to 0.04 Å, which gained 0.55 eV, and the defect's structures were given the same moves beforehand. The valence-band top and the gap of 4.78 eV are DD-RSH-CAM's by our DFT code for the crystal's own cell, whose atoms were relaxed likewise, but on a k-mesh and with its symmetry kept. That widened the gap by 0.08 eV. DD-RSH-CAM's share of exact exchange falls from 100% at short range to 24% at long range, which is the inverse of the crystal's electronic permittivity, and is half way between at 0.3 Å.", "At each structure's end our DFT code searched for a lower electronic state, with the net spin free. The atoms were held in that search, so it can miss a state that is lower only once they have moved. For the states that count it found none more than 0.03 eV lower.", "With r²SCAN, VASP also relaxed the states that are stable or nearly so in a larger supercell, of 280 atoms whose images lie 16.2 Å apart, and corrected them likewise. That changed their energies by +0.06 eV at +5, +0.03 eV at +4, +0.02 eV at +3, +0.09 eV at +2 and −0.12 eV at +1. DD-RSH-CAM wasn't run in that cell, and its energies at those charges are given the same changes. Any other charge takes the change of the nearest one that was repeated.", "As the Fermi level rises through the gap, the defect's charge seems to go from +5 to +3, then +1, then 0. (+5/+3) lies 3.21 eV above the valence-band top and 1.57 eV below the conduction-band bottom. It takes more than one electron at once (negative U), and there the charge +4 lies 1.45 eV higher. (+3/+1) isn't settled: at a charge of +2, no state was found that holds its electron, but with a calculated band mass of 0.25 free-electron masses that would be bound too tightly for a hydrogen-like model. Whatever that state's energy, the charges +3 and +1 cross 4.34 eV above the valence-band top and 0.44 eV below the conduction-band bottom. The charge of +1 may not be stable at all, since the state at a charge of +2 may lie lower. (+1/0) is shallow: no deeper state of its electron was found, and a hydrogen-like model with a calculated band mass of 0.25 free-electron masses binds it by roughly 0.028 eV. No negative state was found to be stable in the gap (though the crossing (+1/−1) lies only 0.17 eV inside the conduction band).", "Counting from the valence-band top, the study from r²SCAN's energies, in HSE06's gap of 3.3 eV, has (+5/+3) at 1.94 eV; (+3/+1) unsettled at 3.01 eV; (+1/0) shallow, about 0.028 eV from the conduction-band bottom by a hydrogen-like model. That puts (+5/+3) 1.33 eV below HSE06's conduction-band bottom.", "At a charge of +1, it has 2 O at 1.57 to 1.63 Å, and one O atom has moved 1.0 Å off its site. At a charge of +3, it has 3 O at 1.56 to 1.60 Å. At a charge of +5, it has 4 O at 1.53 Å, and 2 Zn atoms have moved 1.0 Å away from it.", "At a charge of −1 it can rearrange, but the best such structure that was found misses being stable by 0.37 eV where it comes nearest: it has 1 O at 1.59 Å, and one O atom has moved 1.1 Å away from it.", "The defect's own relaxation in DD-RSH-CAM gained 0.20 eV at +5, 0.20 eV at +4, 0.18 eV at +3, 0.12 eV at +2, 0.11 eV at +1, 0.06 eV at 0 and 0.35 eV at −1.", "At a charge of +5 the correction for the cell's size is 3.4 eV. It takes the charge as a point, and hasn't been tested here at so high a charge, so what rests on that state is less sure than usual.", "These further numbers aren't settled. By DD-RSH-CAM's own states, at +5, +4, +3, +2, +1, 0 and −1, (+3/+2) lies 0.40 eV inside the conduction band.", "In our tests on oxides of Zn, Cd or main-group metals, DD-RSH-CAM's gap was usually wider than the measured one, in nine of them by 0.7 eV on average. So this gap may be too wide, and levels may lie nearer one edge or both than is given."]}, "run_times": ["HSE06 single point, with a search for lower states, in our DFT code (112 atoms): 18 s on one H100.", "HSE06 relaxation, with a search for lower states, in our DFT code (112 atoms): 21 s on one H200.", "HSE06 band edges of the host in our DFT code (28 atoms): 30 s on 16 vCPUs (AMD EPYC).", "HSE06 relaxation of the host's own cell in our DFT code (28 atoms): 87 s on 8 vCPUs (AMD EPYC).", "HSE06 band edges of the host in our DFT code (28 atoms): 61 s on 8 vCPUs (AMD EPYC).", "HSE06 relaxation, with a search for lower states, in our DFT code, 9 runs (113 atoms): 644 to 1,801 s each on 16 vCPUs (AMD EPYC, Intel Xeon).", "DD-RSH-CAM single point, with a search for lower states, in our DFT code (112 atoms): 419 s on 16 vCPUs (AMD EPYC).", "DD-RSH-CAM relaxation, with a search for lower states, in our DFT code, 9 runs (112 to 113 atoms): 544 to 2,589 s each on 16 vCPUs (AMD EPYC, Intel Xeon).", "DD-RSH-CAM band edges of the host in our DFT code (28 atoms): 41 s on 16 vCPUs (AMD EPYC).", "DD-RSH-CAM relaxation of the host's own cell in our DFT code (28 atoms): 169 s on 8 vCPUs (Intel Xeon).", "DD-RSH-CAM band edges of the host in our DFT code (28 atoms): 123 s on 8 vCPUs (AMD EPYC).", "HSE06 single point of a reference in our DFT code (4 atoms): 20 s on 8 vCPUs (AMD EPYC).", "r²SCAN single point, with a search for lower states, in our DFT code, 4 runs (112 to 113 atoms): 63 to 95 s each on 16 vCPUs (Intel Xeon).", "r²SCAN single point of a reference in our DFT code (4 atoms): 3 s on 8 vCPUs (AMD EPYC)."]}